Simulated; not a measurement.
{"formula": "V2Zn3", "space_group": "I4/mmm", "property": "plasma frequency and Fermi velocity", "method": {"name": "r²SCAN", "program": "The DFT code and BoltzTraP2 26.3.1", "known_error": "In our tests on 28 metals, its plasma frequencies missed the measured ones by 13% in the median and were mostly too high, most of all in the magnets Fe and FeSn, at 1.7 and 2.6 times the measured."}, "notes": ["BoltzTraP2 interpolated the bands from 265 irreducible k-points. The sums over the Fermi surface are at 300 K, without spin–orbit coupling, averaged over magnetic domains. The plasma frequency is Drude's, unscreened. All electrons are taken to have one mean free path λ, which isn't calculated. Correlations that make electrons heavier are left out.", "These are the figures of the magnetic order that is given, and can change much with that order.", "The remaining notes are on the crystal's structure and ground state.", "r²SCAN can give a metal moments that are too large, or that the real one lacks, and can choose the wrong order.", "r²SCAN's large moments on V made several metals' volumes over 5% too large in our tests."], "caution": "The crystal's structure or ground state is in some doubt; see the notes after the results.", "structure": {"cell": {"a": 2.62, "c": 20.166}, "sites": [["V", "4e", 0, 0, 0.3991], ["Zn", "2a", 0, 0, 0], ["Zn", "4e", 0, 0, 0.2005]], "relaxed_in": "r²SCAN", "starting_structure": "a calculated one from the Alexandria database"}, "values": {"plasma_frequency_eV": 3.64, "rms_fermi_velocity_1e5_m_per_s": 4.42, "resistivity_times_mean_free_path_1e-16_ohm_m2": 18.9, "lowest_plasma_frequency_eV": 2.69, "highest_plasma_frequency_eV": 4.04, "resistivity_times_mean_free_path_along_best_axis_1e-16_ohm_m2": 16.4, "resistivity_times_mean_free_path_along_worst_axis_1e-16_ohm_m2": 26.7}, "ground_state": {"method": "r²SCAN", "program": "dft", "energy_above_hull_meV_per_atom": 0, "magnetic_order": "antiferromagnetic"}, "notes_on_the_results": {"notes": ["The plasma frequency is 4.04 eV in the ab plane and 2.69 along c, with a root mean square of 3.64. On their own k-mesh, these sums have 0.36 states per eV and atom at the Fermi level.", "The resistivity times λ is 16.4 × 10⁻¹⁶ Ω m² in the ab plane and 26.7 along c, with a harmonic mean of 18.9.", "The remaining notes are on the crystal's structure and ground state.", "In its magnetic order, a distortion strains the crystal by up to 0.5%, which is averaged out in the structure that is given."]}, "run_times": {"this_property": ["r²SCAN single point with band energies, 3 runs (10 atoms, 630 k-points, spin-polarised): from 17 s (bands at 108 k-points) to 29 s (bands at 320 k-points) on 16 vCPUs (AMD EPYC), summing to 69 s.", "BoltzTraP2, band interpolation and Boltzmann transport, 2 runs (10 atoms, 12 bands): 6 s (265 irreducible k-points) and 7 s (108 irreducible k-points) on 4 vCPUs (Intel Xeon).", "Together these used 19 vCPU-minutes."]}}